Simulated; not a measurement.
{"formula": "CaNb4O8", "space_group": "Cm", "property": "electric field gradients and quadrupole couplings", "method": {"name": "r²SCAN", "program": "dft", "known_error": "In our tests on 74 crystals, 83 quadrupole couplings of various elements lay typically 10% from the measured ones, and within 25% four times in five, though small ones can be far off."}, "notes": ["The gradients are for atoms at rest. Vzz is the tensor's principal value of largest size. A coupling is the size of eQVzz/h, for the isotope's tabulated quadrupole moment Q (Stone, IAEA, INDC(NDS)-0833, 2021). A site's number counts its element's sites in the structure's order."], "caution": "Some of these results are doubtful; see the notes after them.", "values": {"sites": {"Ca1": {"Vzz_1e21_V_per_m2": -3.09, "asymmetry": 0.87, "isotope": "43Ca", "quadrupole_coupling_size_MHz": 3.05, "highest_NQR_line_MHz": 0.601}, "Ca2": {"Vzz_1e21_V_per_m2": 2.74, "asymmetry": 0.99, "isotope": "43Ca", "quadrupole_coupling_size_MHz": 2.71, "highest_NQR_line_MHz": 0.519}, "Ca3": {"Vzz_1e21_V_per_m2": -3.62, "asymmetry": 0.81, "isotope": "43Ca", "quadrupole_coupling_size_MHz": 3.58, "highest_NQR_line_MHz": 0.713}, "Nb1": {"Vzz_1e21_V_per_m2": 9.9, "asymmetry": 0.67, "Vzz_axis": "at 78° to its shortest bond (to O)", "isotope": "93Nb", "quadrupole_coupling_size_MHz": 76.6, "highest_NQR_line_MHz": 12.3}, "Nb2": {"Vzz_1e21_V_per_m2": 8.36, "asymmetry": 0.49, "Vzz_axis": "at 75° to its shortest bond (to O)", "isotope": "93Nb", "quadrupole_coupling_size_MHz": 64.7, "highest_NQR_line_MHz": 10.6}, "Nb3": {"Vzz_1e21_V_per_m2": 9.68, "asymmetry": 0.67, "Vzz_axis": "at 78° to its shortest bond (to O)", "isotope": "93Nb", "quadrupole_coupling_size_MHz": 74.9, "highest_NQR_line_MHz": 12.0}, "Nb4": {"Vzz_1e21_V_per_m2": 8.06, "asymmetry": 0.68, "Vzz_axis": "at 75° to its shortest bond (to O)", "isotope": "93Nb", "quadrupole_coupling_size_MHz": 62.3, "highest_NQR_line_MHz": 9.99}, "Nb5": {"Vzz_1e21_V_per_m2": 6.98, "asymmetry": 0.86, "Vzz_axis": "at 70° to its shortest bond (to O)", "isotope": "93Nb", "quadrupole_coupling_size_MHz": 54.0, "highest_NQR_line_MHz": 8.43}, "Nb6": {"Vzz_1e21_V_per_m2": 6.17, "asymmetry": 0.79, "Vzz_axis": "at 79° to its shortest bond (to O)", "isotope": "93Nb", "quadrupole_coupling_size_MHz": 47.7, "highest_NQR_line_MHz": 7.54}, "Nb7": {"Vzz_1e21_V_per_m2": 7.42, "asymmetry": 0.79, "Vzz_axis": "at 89° to its shortest bond (to O)", "isotope": "93Nb", "quadrupole_coupling_size_MHz": 57.4, "highest_NQR_line_MHz": 9.06}, "Nb8": {"Vzz_1e21_V_per_m2": 6.2, "asymmetry": 0.69, "Vzz_axis": "at 79° to its shortest bond (to O)", "isotope": "93Nb", "quadrupole_coupling_size_MHz": 48.0, "highest_NQR_line_MHz": 7.68}, "O1": {"Vzz_1e21_V_per_m2": -3.45, "asymmetry": 0.26, "isotope": "17O", "quadrupole_coupling_size_MHz": 2.13, "highest_NQR_line_MHz": 0.632}, "O2": {"Vzz_1e21_V_per_m2": -3.16, "asymmetry": 0.29, "isotope": "17O", "quadrupole_coupling_size_MHz": 1.96, "highest_NQR_line_MHz": 0.578}, "O3": {"Vzz_1e21_V_per_m2": 1.44, "asymmetry": 0.28, "isotope": "17O", "quadrupole_coupling_size_MHz": 0.889, "highest_NQR_line_MHz": 0.263}, "O4": {"Vzz_1e21_V_per_m2": -2.48, "asymmetry": 0.71, "isotope": "17O", "quadrupole_coupling_size_MHz": 1.53, "highest_NQR_line_MHz": 0.426}, "O5": {"Vzz_1e21_V_per_m2": -3.22, "asymmetry": 0.43, "isotope": "17O", "quadrupole_coupling_size_MHz": 2.0, "highest_NQR_line_MHz": 0.579}, "O6": {"Vzz_1e21_V_per_m2": -2.87, "asymmetry": 0.43, "isotope": "17O", "quadrupole_coupling_size_MHz": 1.77, "highest_NQR_line_MHz": 0.515}, "O7": {"Vzz_1e21_V_per_m2": -3.22, "asymmetry": 0.37, "isotope": "17O", "quadrupole_coupling_size_MHz": 1.99, "highest_NQR_line_MHz": 0.583}, "O8": {"Vzz_1e21_V_per_m2": -2.89, "asymmetry": 0.54, "isotope": "17O", "quadrupole_coupling_size_MHz": 1.79, "highest_NQR_line_MHz": 0.511}, "O9": {"Vzz_1e21_V_per_m2": 1.56, "asymmetry": 0.99, "isotope": "17O", "quadrupole_coupling_size_MHz": 0.968, "highest_NQR_line_MHz": 0.257}, "O10": {"Vzz_1e21_V_per_m2": -1.79, "asymmetry": 0.65, "isotope": "17O", "quadrupole_coupling_size_MHz": 1.11, "highest_NQR_line_MHz": 0.311}, "O11": {"Vzz_1e21_V_per_m2": -3.14, "asymmetry": 0.25, "isotope": "17O", "quadrupole_coupling_size_MHz": 1.94, "highest_NQR_line_MHz": 0.576}, "O12": {"Vzz_1e21_V_per_m2": -3.45, "asymmetry": 0.29, "isotope": "17O", "quadrupole_coupling_size_MHz": 2.14, "highest_NQR_line_MHz": 0.63}}}, "structure": {"cell": {"a": 9.67, "b": 10.314, "c": 9.663, "beta": 95.02}, "sites": [["Ca", "2a", 0, 0, 0], ["Ca", "2a", 0.2537, 0, 0.249], ["Ca", "2a", 0.5295, 0, 0.5254], ["Nb", "2a", 0.0277, 0, 0.5276], ["Nb", "2a", 0.2278, 0, 0.7263], ["Nb", "2a", 0.5312, 0, 0.0255], ["Nb", "2a", 0.7295, 0, 0.2258], ["Nb", "4b", 0.0138, 0.2168, 0.7413], ["Nb", "4b", 0.0177, 0.2813, 0.242], ["Nb", "4b", 0.2423, 0.2818, 0.0094], ["Nb", "4b", 0.2462, 0.2176, 0.5168], ["O", "4b", 0.0832, 0.3605, 0.8953], ["O", "4b", 0.0939, 0.1328, 0.3906], ["O", "4b", 0.1293, 0.1674, 0.1271], ["O", "4b", 0.1318, 0.3238, 0.6287], ["O", "4b", 0.1674, 0.1312, 0.8655], ["O", "4b", 0.1723, 0.3654, 0.3645], ["O", "4b", 0.3665, 0.366, 0.1659], ["O", "4b", 0.3688, 0.1319, 0.669], ["O", "4b", 0.3806, 0.3325, 0.8806], ["O", "4b", 0.385, 0.1562, 0.3796], ["O", "4b", 0.393, 0.1322, 0.0909], ["O", "4b", 0.3986, 0.3598, 0.58]], "relaxed_in": "r²SCAN", "starting_structure": "a calculated one from the Materials Project"}, "ground_state": {"method": "r²SCAN", "program": "dft", "energy_above_hull_meV_per_atom": 0, "magnetic_order": "none"}, "notes_on_the_results": {"notes": ["By Löwdin's projections, Nb1's d orbitals hold 3.63 electrons, and dxy + dx²−y² − (dxz + dyz)/2 − dz² is −0.61, with z along the axis of Vzz; Nb2's d orbitals hold 3.67 electrons, and dxy + dx²−y² − (dxz + dyz)/2 − dz² is −0.59, with z along the axis of Vzz; Nb3's d orbitals hold 3.63 electrons, and dxy + dx²−y² − (dxz + dyz)/2 − dz² is −0.61, with z along the axis of Vzz. These counts move charge from anions to cations, so they compare only between sites with like neighbours, and to about 0.03 electron. A positive imbalance makes Vzz more positive, but uneven p orbitals, which aren't counted, often outweigh it.", "At Ca1, Ca2, Ca3, O1, O2, O3, O4, O5, O6, O7, O8, O9, O10, O11 and O12, a coarser mesh of k-points may change the gradient by up to a quarter, or by 0.04 × 10²¹ V/m² where it is small.", "Where the asymmetry is near 1, Vzz's sign and axis say little."]}, "run_times": {"this_property": ["r²SCAN single point with electric field gradients, 2 runs (39 atoms): 34 s (120 k-points) and 59 s (240 k-points) on 16 vCPUs (AMD EPYC).", "r²SCAN single point (39 atoms, 192 k-points): 70 s on 16 vCPUs (AMD EPYC).", "Together these used 43 vCPU-minutes."]}}